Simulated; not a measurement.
{"formula": "CaLaRhGe2", "space_group": "C2/m", "property": "orbital make-up of the electronic states", "method": {"name": "r²SCAN, with Löwdin's projections of the states", "program": "our DFT code", "known_error": "In our tests on 61 crystals, our DFT code and VASP agreed within 0.05 eV on a centre and 1 point on a share nine times in ten, but another choice of orbitals often changes a share by 10 to 60% of itself, and typically moves a centre by 0.1 eV, or by 0.3 for an early metal's d and 0.7 for a metal's p."}, "notes": ["Our DFT code projects the states on free atoms' orbitals, made orthogonal by Löwdin's method, and our own script averages over energy, so counts and shares are approximate.", "A shell's centre is the mean energy of the middle 80% of its filled states, over all its element's atoms, and its marks are the means around their 10% and 90% points. Its count includes its share of the bonds, so a formally empty shell has one too.", "Energies are from the Fermi level, and states are counted down to −12 eV, or −17 for La 5d, Ge 4s and Ge 4p. A shell may have gaps between its marks, so its centre is a mean and needn't be a level. Weight in a distant band can pull a mark far out, and the centre too.", "Densities of states are of both spins, and are converged to about 5%, except beside narrow peaks and in dips. Those at the Fermi level are averaged over about 0.1 eV, so beside a steep edge they take in its tail.", "The rest of the states lies in shells that aren't named, such as most elements' outer s, or in no orbital, as between the atoms. Most metals' empty p shells aren't projected on, so their neighbours' counts and shares take in part of that weight.", "The empty d shell of Ca is projected on for the shares, and not for the counts.", "The d shells of Ca and La are wide enough to take in part of the neighbours' states, so their weight in the filled states and at the Fermi level can be too high.", "The f shell of La is empty in the free atom, so its count is mixed in from other states, and its weight in the filled states and at the Fermi level depends much on the projection."], "values": {"filled_shells": {"La 5d": {"electrons_per_atom": 2.0, "centre_eV": -2.37, "lower_mark_eV": -7.1, "upper_mark_eV": -0.4}, "La 4f": {"electrons_per_atom": 0.2, "centre_eV": -1.42, "lower_mark_eV": -4.0, "upper_mark_eV": -0.2}, "Rh 4d": {"electrons_per_atom": 8.5, "centre_eV": -2.26, "lower_mark_eV": -3.6, "upper_mark_eV": -0.9}, "Ge 4s": {"electrons_per_atom": 1.4, "centre_eV": -8.41, "lower_mark_eV": -9.9, "upper_mark_eV": -5.0}, "Ge 4p": {"electrons_per_atom": 3.2, "centre_eV": -2.29, "lower_mark_eV": -5.0, "upper_mark_eV": -0.4}}, "states_at_the_fermi_level_per_eV_per_atom": 0.54, "mean_states_per_eV_per_atom_in_ranges_from_the_fermi_level": {"−1.5 to 0 eV": 0.73, "−0.3 to 0 eV": 0.66, "0 to 0.3 eV": 0.52, "0 to 1.5 eV": 0.49}, "shares_at_the_fermi_level_percent": {"Ge 4p": 39, "Rh 4d": 20, "La 5d": 19, "Ca 3d": 10, "La 4f": 3, "Ge 4s": 2, "the rest": 7}, "states_at_the_fermi_level_per_eV_per_atom_of_its_element": {"Ca 3d": 0.26, "La 5d": 0.5, "La 4f": 0.089, "Rh 4d": 0.55, "Ge 4s": 0.023, "Ge 4p": 0.53}}, "structure": {"cell": {"a": 10.767, "b": 4.368, "c": 11.001, "beta": 115.97}, "sites": [["Ca", "4i", 0.0948, 0, 0.3989], ["La", "4i", 0.2975, 0, 0.8414], ["Rh", "4i", 0.4339, 0, 0.1809], ["Ge", "4i", 0.0463, 0, 0.9152], ["Ge", "4i", 0.3883, 0, 0.387]], "relaxed_in": "r²SCAN", "starting_structure": "a calculated one from the Open Quantum Materials Database"}, "ground_state": {"method": "r²SCAN", "program": "our DFT code", "energy_above_hull_meV_per_atom": 55, "magnetic_order": "none"}, "notes_on_the_results": {"notes": ["Within 1.5 eV of the Fermi level the density of states, per eV and atom and averaged over about 0.1 eV, is highest (0.91) at −1.20 eV. Within 1.5 eV of the Fermi level it is lowest (0.29) at +0.85 eV."]}, "run_times": {"this_property": ["Our DFT code, r²SCAN single point with density of states, 2 runs (10 atoms, 9×9×9 k-mesh, 17×17×17 k-mesh for the density of states): 2.1 to 2.6 min each on 16 vCPUs (AMD EPYC).", "Of these, the runs added for the analysis of the shells (methods run: r²SCAN) used 34 vCPU-minutes.", "Of these, the runs added for the analysis of the Fermi level (methods run: r²SCAN) used 42 vCPU-minutes.", "A calculation may also rest on runs that weren't added for it."]}}